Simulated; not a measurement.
{"formula": "PdAl", "space_group": "P2_13", "property": "phonon spectrum", "method": {"name": "harmonic phonons by finite displacements in r²SCAN", "program": "Our DFT code for the forces and phonopy 4.13 for the interpolation, with our own scripts for the force constants and sums", "known_error": "In our tests on crystals that r²SCAN makes metals without moments, the entropy at 298 K was typically 2% from the measured one and at worst 13% too low (13 crystals), the highest optical frequency at Γ, without any longitudinal shift, typically 4% and at worst 14% (14), and the zone's boundary wasn't tested."}, "notes": ["The force constants are from frozen waves at 4 distinct wavevectors, on a superlattice that is at least 9 Å across.", "The electrons are smeared by 0.15 eV, which weakens any anomaly that comes from the Fermi surface.", "On a superlattice under 10 Å across the displacements may be off by 5% or more, since it has few of the long waves on which they rest.", "The sums over the modes are given whether or not the crystal survives to each temperature, and leave out anharmonicity, thermal expansion and the electrons' part.", "The k-points can move a metal's low modes far: in our tests a denser mesh raised one by half in one metal, and made a large imaginary one real in another.", "An instability that the Fermi surface causes between the calculated wavevectors could be missed, as could a weak one to a uniform strain.", "The Debye temperature is that of a Debye spectrum with the same mean frequency, and can lie far from the usual one, which rests on the sound waves.", "The dispersion's lines are in the reciprocal axes of the conventional cell, and run from Γ up to the wave that doubles the primitive cell. A point with * is interpolated, which is least sure for the lowest branches, and can make a real mode imaginary. On a superlattice under 10 Å across, a low mode with * can be off by half or more, as one was in our test of HfVGe."], "caution": "The crystal's structure or ground state is in some doubt; see the notes after the results.", "structure": {"cell": {"a": 4.865}, "sites": [["Pd", "4a", 0.1023, 0.1023, 0.1023], ["Al", "4a", 0.4056, 0.4056, 0.4056]], "relaxed_in": "r²SCAN", "starting_structure": "a calculated one from the Materials Project"}, "values": {"has_imaginary_modes": false, "highest_frequency_cm-1": 361, "optical_frequencies_at_gamma_cm-1": [132, 133, 133, 138, 138, 138, 151, 151, 151, 242, 242, 242, 244, 244, 277, 277, 277, 301, 339, 339, 339], "frequencies_at_zone_boundary_cm-1": {"X": [90, 90, 97, 97, 129, 129, 138, 138, 146, 146, 160, 160, 237, 237, 242, 242, 267, 267, 294, 294, 315, 315, 354, 354], "M": [110, 110, 115, 115, 126, 126, 128, 128, 153, 153, 167, 167, 224, 224, 240, 240, 268, 268, 298, 298, 323, 323, 358, 358], "R": [113, 113, 113, 113, 125, 125, 125, 125, 161, 161, 161, 161, 225, 225, 225, 225, 282, 282, 282, 282, 350, 350, 350, 350]}, "dispersion_cm-1": {"(ζ, 0, 0)": {"ζ = 0": [0, 0, 0, 132, 133, 133, 138, 138, 138, 151, 151, 151, 242, 242, 242, 244, 244, 277, 277, 277, 301, 339, 339, 339], "ζ = 1/8*": [24, 27, 48, 130, 131, 132, 133, 141, 142, 149, 151, 155, 239, 241, 244, 244, 250, 274, 280, 283, 302, 332, 341, 347], "ζ = 1/4*": [48, 52, 89, 121, 125, 129, 134, 141, 144, 148, 155, 158, 238, 239, 242, 245, 257, 271, 285, 288, 306, 326, 344, 353], "ζ = 3/8*": [71, 76, 105, 113, 121, 128, 135, 139, 141, 154, 155, 160, 237, 239, 239, 244, 263, 268, 291, 293, 311, 320, 349, 356], "ζ = 1/2": [90, 90, 97, 97, 129, 129, 138, 138, 146, 146, 160, 160, 237, 237, 242, 242, 267, 267, 294, 294, 315, 315, 354, 354]}, "(ζ, ζ, 0)": {"ζ = 0": [0, 0, 0, 132, 133, 133, 138, 138, 138, 151, 151, 151, 242, 242, 242, 244, 244, 277, 277, 277, 301, 339, 339, 339], "ζ = 1/8*": [35, 38, 66, 127, 129, 131, 135, 138, 146, 147, 153, 156, 235, 241, 243, 249, 249, 273, 281, 285, 304, 330, 340, 350], "ζ = 1/4*": [69, 70, 115, 120, 124, 127, 134, 136, 144, 150, 157, 163, 229, 235, 242, 249, 258, 271, 289, 294, 311, 325, 345, 357], "ζ = 3/8*": [96, 98, 113, 117, 125, 129, 131, 137, 148, 153, 162, 167, 225, 227, 241, 244, 264, 269, 295, 298, 319, 324, 353, 359], "ζ = 1/2": [110, 110, 115, 115, 126, 126, 128, 128, 153, 153, 167, 167, 224, 224, 240, 240, 268, 268, 298, 298, 323, 323, 358, 358]}, "(ζ, ζ, ζ)": {"ζ = 0": [0, 0, 0, 132, 133, 133, 138, 138, 138, 151, 151, 151, 242, 242, 242, 244, 244, 277, 277, 277, 301, 339, 339, 339], "ζ = 1/8*": [43, 45, 80, 125, 129, 131, 135, 136, 146, 148, 153, 158, 233, 238, 247, 248, 250, 273, 283, 287, 305, 329, 340, 352], "ζ = 1/4*": [81, 82, 117, 125, 125, 129, 132, 139, 146, 148, 154, 169, 225, 233, 239, 243, 262, 274, 291, 295, 317, 329, 345, 360], "ζ = 3/8*": [104, 107, 112, 119, 125, 126, 128, 134, 151, 155, 164, 170, 223, 228, 228, 232, 272, 276, 290, 292, 334, 337, 354, 359], "ζ = 1/2": [113, 113, 113, 113, 125, 125, 125, 125, 161, 161, 161, 161, 225, 225, 225, 225, 282, 282, 282, 282, 350, 350, 350, 350]}}, "density_of_states": {"bin_width_cm-1": 20, "percent_of_modes": [0, 0, 1, 2, 4, 9, 17, 12, 5, 0, 0, 11, 6, 7, 8, 3, 5, 8, 0]}, "mean_frequency_cm-1": 206, "mean_frequency_by_element_cm-1": {"Pd": 141, "Al": 272}, "debye_temperature_of_the_mean_frequency_K": 396, "widest_gap_cm-1": 51, "branch_groups": [{"branches": 12, "range_cm-1": [0, 172], "kinetic_energy_percent": {"Pd": 92}}, {"branches": 12, "range_cm-1": [223, 361], "kinetic_energy_percent": {"Al": 92}}], "zero_point_energy_meV_per_atom": 38.4, "vibrational_free_energy_meV_per_atom": {"50 K": 38, "100 K": 36, "200 K": 21, "298 K": -4, "600 K": -122, "1000 K": -338}, "vibrational_entropy_J_per_K_mol_atoms": {"50 K": 1.9, "100 K": 8.0, "200 K": 19.9, "298 K": 28.6, "600 K": 45.2, "1000 K": 57.7}, "isochoric_heat_capacity_J_per_K_mol_atoms": {"50 K": 5.0, "100 K": 13.2, "200 K": 20.5, "298 K": 22.7, "600 K": 24.4, "1000 K": 24.7}, "isochoric_specific_heat_at_298_K_J_per_g_K": 0.341, "mean_on_site_force_constant_N_per_m": {"Pd": 140, "Al": 124}, "rms_displacement_along_one_axis_at_298_K_Å": {"Pd": 0.07, "Al": 0.077}, "rms_displacement_along_one_axis_at_0_K_Å": {"Pd": 0.035, "Al": 0.05}}, "ground_state": {"method": "r²SCAN", "program": "our DFT code", "energy_above_hull_meV_per_atom": 0, "magnetic_order": "none"}, "notes_on_the_results": {"notes": ["The zone's boundary is listed only where a wave doubles the cell. The softest mode there has 85% of its kinetic energy on Pd and 15% on Al, and moves the atoms mostly across the wavevector. Pd moves furthest.", "The remaining notes are on the crystal's structure and ground state.", "Only estimates put some other structures of this formula higher, so one may still be lower. They rest partly on a stored DFT result in VASP's r²SCAN+rVV10, shifted by a fit to the scale of our DFT code's r²SCAN, and partly on a structure that a learned potential relaxed, and DFT didn't."]}, "run_times": {"this_property": ["Our DFT code, r²SCAN single point (8 atoms, 864 k-points): 32 s on 4 vCPUs (Intel Xeon).", "Our DFT code, r²SCAN single point, 20 runs: from 15 s (8 atoms, 864 k-points) to 86 s (16 atoms, 432 k-points) on 16 vCPUs, summing to 15 min.", "phonopy, phonon spectrum and thermal properties from given force constants (8 atoms): 2 s on 4 vCPUs (AMD EPYC).", "phonopy, phonon density of states from given force constants (8 atoms): 2 s on 4 vCPUs (AMD EPYC).", "phonopy, phonon dispersion from given force constants (8 atoms): 1 s on 4 vCPUs (AMD EPYC).", "Together these used 4.1 vCPU-hours."]}}